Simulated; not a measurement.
{"formula": "PdSe", "space_group": "P4_2/mbc", "property": "relaxed structure and ground state", "method": {"name": "vdW-DF2", "program": "VASP 6.6.1", "in_general": "The crystal is relaxed with density functional theory in VASP, a plane-wave PAW code, using vdW-DF2, a nonlocal van der Waals functional, with spin. DFT starts from a learned potential's guess (PET-MAD or PET-OMat) where that lies near the starting structure, and from the starting structure too where the guess goes far. A few collinear magnetic orders are tried wherever a moment survives, and the relaxation keeps the starting symmetry unless such an order lowers it. All this is at 0 K, for perfectly ordered crystals, without zero-point energy, spin–orbit coupling or a Hubbard U. VASP gives the energies, forces and stresses, and our own optimiser moves the atoms and the cell, with the stress corrected for the finite cutoff."}, "values": {"volume_Å3_per_atom": 22.82, "density_g_per_cm3": 6.74, "formation_energy_eV_per_atom": -0.301, "band_gap_eV": 0.12, "least_direct_gap_eV": 0.25, "magnetic_order": "none"}, "structure": {"cell": {"a": 12.207, "c": 7.351}, "sites": [["Pd", "8g", 0.1128, 0.6128, 0.25], ["Pd", "8h", 0.0442, 0.1295, 0], ["Pd", "8h", 0.2314, 0.3578, 0], ["Se", "8g", 0.4035, 0.9035, 0.25], ["Se", "16i", 0.1105, 0.8227, 0.2243]], "relaxed_in": "vdW-DF2", "starting_structure": "a measured one from the Crystallography Open Database", "before_relaxation": {"space_group": "P4_2/mbc", "cell": {"a": 11.565, "c": 6.998}, "sites": [["Pd", "8g", 0.1126, 0.6126, 0.25], ["Pd", "8h", 0.0451, 0.1307, 0], ["Pd", "8h", 0.2318, 0.3578, 0], ["Se", "8g", 0.4033, 0.9033, 0.25], ["Se", "16i", 0.1101, 0.823, 0.2248]]}}, "measured": ["Measured at 153 K: a = 11.565 Å and c = 6.998 Å (Zeitschrift für Kristallographie - New Crystal Structures 216, 485, 2001; COD 8101145). The relaxed volume is 17.0% larger. In the measured cell, the relaxed fractional coordinates put every atom within 0.02 Å of its measured place."], "notes_on_the_results": {"notes": ["Relaxed PdSe: space group P4_2/mbc, 48 atoms in the primitive cell, 22.82 Å³ per atom, 6.74 g/cm³", "Neighbours: Pd1 has 4 Se (2 at 2.56 and 2 at 2.57 Å) [PdSe₄ square, angles 81 to 94°]. Pd2 has 4 Se (2 at 2.57 and 2 at 2.61 Å) and 1 Pd at 3.34 Å [PdSe₄ square, angles 80 to 102°]. Pd3 has 4 Se (2 at 2.53 and 2 at 2.57 Å) [PdSe₄ square, angles 80 to 93°]. Se1 has 4 Pd (2 at 2.53 and 2 at 2.56 Å). Se2 has 4 Pd (3 at 2.57 and 1 at 2.61 Å).", "Formation energy: −0.301 eV per atom, from fcc Pd (space group Fm-3m, ferromagnetic in vdW-DF2, unlike the real metal) and trigonal Se (space group P3_121).", "Magnetism: no moments survive from a start with parallel spins.", "Band gap (vdW-DF2): 0.12 eV, indirect, from Γ to a point near k = (0.42, 0, 0.5). The least direct gap is 0.25 eV, at a point near k = (0.38, 0, 0.5). Here k is in the reciprocal axes of the conventional cell."]}, "run_times": {"this_calculation": ["The learned potential PET-MAD, first guess at the structure, which DFT may not use (48 atoms): 14 s on 4 vCPUs (AMD EPYC).", "VASP, vdW-DF2 single point, 3 runs (48 atoms): from 11 min (8 k-points, spin-polarised, light settings) to 12 min (24 k-points) on 32 vCPUs, summing to 35 min.", "The learned potential PET-OMat, finite-difference Hessian to precondition DFT's relaxation (48 atoms): 13 s on 4 vCPUs (Intel Xeon).", "VASP, vdW-DF2 relaxation (48 atoms, 12 k-points, 5 steps): 48 min on 32 vCPUs (Intel Xeon).", "VASP, vdW-DF2 single point with band energies (48 atoms, 24 k-points, bands at 54 k-points): 82 min on 32 vCPUs (AMD EPYC).", "Together these used 88 vCPU-hours."]}}